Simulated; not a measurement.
{"formula": "MgV5Ru6", "space_group": "Immm", "property": "plasma frequency and Fermi velocity", "method": {"name": "r²SCAN", "program": "Our DFT code and BoltzTraP2 26.3.1", "known_error": "In our tests on 28 metals, its plasma frequencies missed the measured ones by 13% in the median and were mostly too high, most of all in the magnets Fe and FeSn, at 1.7 and 2.6 times the measured."}, "notes": ["BoltzTraP2 interpolated the bands from 4232 irreducible k-points. The sums over the Fermi surface are at 300 K, without spin–orbit coupling. The plasma frequency is Drude's, unscreened. All electrons are taken to have one mean free path λ, which isn't calculated. Correlations that make electrons heavier are left out.", "These are the figures of the magnetic order that is given, and can change much with that order.", "The remaining notes are on the crystal's structure and ground state.", "r²SCAN can give a metal moments that are too large, or that the real one lacks, and can choose the wrong order."], "structure": {"cell": {"a": 4.245, "b": 6, "c": 12.704}, "sites": [["Mg", "2a", 0, 0, 0], ["V", "2d", 0.5, 0, 0.5], ["V", "4i", 0, 0, 0.3348], ["V", "4j", 0.5, 0, 0.1661], ["Ru", "4h", 0, 0.2452, 0.5], ["Ru", "8l", 0, 0.252, 0.1697]], "relaxed_in": "r²SCAN", "starting_structure": "a calculated one from the Alexandria database"}, "values": {"plasma_frequency_eV": 3.73, "rms_fermi_velocity_1e5_m_per_s": 3.09, "resistivity_times_mean_free_path_1e-16_ohm_m2": 12.3, "lowest_plasma_frequency_eV": 3.58, "highest_plasma_frequency_eV": 3.93, "resistivity_times_mean_free_path_along_best_axis_1e-16_ohm_m2": 11.0, "resistivity_times_mean_free_path_along_worst_axis_1e-16_ohm_m2": 13.3, "spin_polarisation_of_current_percent": 17}, "ground_state": {"method": "r²SCAN", "program": "our DFT code", "energy_above_hull_meV_per_atom": 19, "magnetic_order": "ferromagnetic"}, "repeats": [{"of": "a sum over the Fermi surface", "report": ["Fermi surface at 300 K, on the structure that our DFT code relaxed, by BoltzTraP2 on VASP's bands in r²SCAN without spin–orbit coupling.", "The plasma frequency is 3.94 eV along b, 3.67 along a and 3.57 along c, with a root mean square of 3.73. The root-mean-square velocity is 3.10 × 10⁵ m/s.", "With one mean free path for all electrons, the resistivity times that path is 11.0 × 10⁻¹⁶ Ω m² along b, 12.8 along a and 13.4 along c, with a harmonic mean of 12.3.", "The mean plasma frequency is 2.85 eV for the majority spin and 2.40 eV for the minority spin, which add in squares. In this sum the two have 0.61 and 0.14 states per eV and atom, with root-mean-square velocities of 2.63 and 4.59 × 10⁵ m/s. With one relaxation time, the current's spin polarisation is 17%, in favour of the majority spin.", "Each run chooses its own uniform k-mesh, which here has 30,375 points, so part of any difference from another run may be the mesh's."], "run_times": {"this_calculation": ["BoltzTraP2, band interpolation and Boltzmann transport, 4 runs (12 atoms): from 5 s (20 bands, 210 irreducible k-points) to 16 s (20 bands, 1,455 irreducible k-points) on 4 vCPUs, summing to 39 s.", "BoltzTraP2, band interpolation and Boltzmann transport (12 atoms, 21 bands, 4,232 irreducible k-points): 67 s on 32 vCPUs (AMD EPYC)."]}}], "notes_on_the_results": {"notes": ["The plasma frequency is 3.93 eV along b, 3.66 along a and 3.58 along c, with a root mean square of 3.73.", "The resistivity times λ is 11.0 × 10⁻¹⁶ Ω m² along b, 12.8 along a and 13.3 along c, with a harmonic mean of 12.3.", "The mean plasma frequency is 2.85 eV for the majority spin and 2.41 eV for the minority spin, which add in squares. In these sums the two spins have 0.61 and 0.14 states per eV and atom, with root-mean-square velocities of 2.63 and 4.56 × 10⁵ m/s. With one relaxation time, the current's spin polarisation is 17%, in favour of the majority spin."]}, "run_times": {"this_property": ["Our DFT code, r²SCAN single point with band energies, 22 runs (12 atoms, 540 k-points, spin-polarised): from 16 s (bands at 93 k-points) to 56 s (bands at 320 k-points) on 16 vCPUs (AMD EPYC), summing to 13 min.", "BoltzTraP2, band interpolation and Boltzmann transport, 4 runs (12 atoms, 20 bands): from 9 s (93 irreducible k-points) to 27 s (1,455 irreducible k-points) on 4 vCPUs (AMD EPYC), summing to 58 s.", "BoltzTraP2, band interpolation and Boltzmann transport (12 atoms, 21 bands, 4,232 irreducible k-points): 64 s on 32 vCPUs (AMD EPYC).", "Together these used 4.0 vCPU-hours."]}}